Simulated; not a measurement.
{"formula": "C28H14F10N4", "space_group": "P-1", "property": "electric field gradients and quadrupole couplings", "method": {"name": "r²SCAN+rVV10", "program": "dft", "known_error": "In our tests on 74 crystals, 83 quadrupole couplings of various elements lay typically 10% from the measured ones, and within 25% four times in five, though small ones can be far off."}, "notes": ["The gradients are for atoms at rest. Vzz is the tensor's principal value of largest size. A coupling is the size of eQVzz/h, for the isotope's tabulated quadrupole moment Q (Stone, IAEA, INDC(NDS)-0833, 2021). A site's number counts its element's sites in the structure's order.", "Our tests had no ²H, and no ¹⁴N in a molecule. Where water or a CH₃, NH₃ or NH₄ group turns, a measured coupling is an average, and can be far smaller.", "The remaining notes are on the crystal's structure and ground state.", "In a crystal of molecules, the gap in r²SCAN+rVV10 was typically 35 to 45% narrower than by G₀W₀ in our tests."], "values": {"sites": {"C1": {"Vzz_1e21_V_per_m2": 3.92, "asymmetry": 0.71}, "C2": {"Vzz_1e21_V_per_m2": 3.01, "asymmetry": 0.21}, "C3": {"Vzz_1e21_V_per_m2": 4.2, "asymmetry": 0.4}, "C4": {"Vzz_1e21_V_per_m2": 1.02, "asymmetry": 0.31}, "C5": {"Vzz_1e21_V_per_m2": 3.83, "asymmetry": 0.71}, "C6": {"Vzz_1e21_V_per_m2": 4.08, "asymmetry": 0.6}, "C7": {"Vzz_1e21_V_per_m2": 4.24, "asymmetry": 0.41}, "C8": {"Vzz_1e21_V_per_m2": 3.02, "asymmetry": 0.15}, "C9": {"Vzz_1e21_V_per_m2": 2.98, "asymmetry": 0.12}, "C10": {"Vzz_1e21_V_per_m2": 3.42, "asymmetry": 0.16}, "C11": {"Vzz_1e21_V_per_m2": 2.76, "asymmetry": 0.31}, "C12": {"Vzz_1e21_V_per_m2": 3.13, "asymmetry": 0.12}, "C13": {"Vzz_1e21_V_per_m2": 3.33, "asymmetry": 0.06}, "C14": {"Vzz_1e21_V_per_m2": 3.19, "asymmetry": 0.13}, "H1": {"Vzz_1e21_V_per_m2": 2.71, "asymmetry": 0.06, "isotope": "2H", "quadrupole_coupling_size_MHz": 0.187, "highest_NQR_line_MHz": 0.143}, "H2": {"Vzz_1e21_V_per_m2": 2.87, "asymmetry": 0.07, "isotope": "2H", "quadrupole_coupling_size_MHz": 0.198, "highest_NQR_line_MHz": 0.152}, "H3": {"Vzz_1e21_V_per_m2": 2.88, "asymmetry": 0.06, "isotope": "2H", "quadrupole_coupling_size_MHz": 0.199, "highest_NQR_line_MHz": 0.152}, "H4": {"Vzz_1e21_V_per_m2": 2.68, "asymmetry": 0.05, "isotope": "2H", "quadrupole_coupling_size_MHz": 0.185, "highest_NQR_line_MHz": 0.141}, "H5": {"Vzz_1e21_V_per_m2": 2.8, "asymmetry": 0.07, "isotope": "2H", "quadrupole_coupling_size_MHz": 0.193, "highest_NQR_line_MHz": 0.148}, "H6": {"Vzz_1e21_V_per_m2": 2.85, "asymmetry": 0.04, "isotope": "2H", "quadrupole_coupling_size_MHz": 0.197, "highest_NQR_line_MHz": 0.149}, "H7": {"Vzz_1e21_V_per_m2": 2.87, "asymmetry": 0.05, "isotope": "2H", "quadrupole_coupling_size_MHz": 0.198, "highest_NQR_line_MHz": 0.151}, "N1": {"Vzz_1e21_V_per_m2": -10.4, "asymmetry": 0.06, "Vzz_axis": "at 40° to its shortest bond (to C)", "isotope": "14N", "quadrupole_coupling_size_MHz": 5.14, "highest_NQR_line_MHz": 3.94}, "N2": {"Vzz_1e21_V_per_m2": -10.4, "asymmetry": 0.06, "Vzz_axis": "at 41° to its shortest bond (to C)", "isotope": "14N", "quadrupole_coupling_size_MHz": 5.13, "highest_NQR_line_MHz": 3.93}, "F1": {"Vzz_1e21_V_per_m2": 29.2, "asymmetry": 0.12}, "F2": {"Vzz_1e21_V_per_m2": 28.4, "asymmetry": 0.15}, "F3": {"Vzz_1e21_V_per_m2": 28.6, "asymmetry": 0.22}, "F4": {"Vzz_1e21_V_per_m2": 28.9, "asymmetry": 0.14}, "F5": {"Vzz_1e21_V_per_m2": 29.0, "asymmetry": 0.12}}}, "structure": {"cell": {"a": 7.24, "b": 7.512, "c": 11.567, "alpha": 96.77, "beta": 90.73, "gamma": 109.05}, "sites": [["C", "2i", 0.0281, 0.4445, 0.3167], ["C", "2i", 0.0223, 0.1858, 0.4292], ["C", "2i", 0.0189, 0.4822, 0.7795], ["C", "2i", 0.034, 0.7506, 0.6748], ["C", "2i", 0.1465, 0.8698, 0.7708], ["C", "2i", 0.1331, 0.6048, 0.8717], ["C", "2i", 0.1952, 0.7988, 0.8674], ["C", "2i", 0.3537, 0.1718, 0.1956], ["C", "2i", 0.3611, 0.3195, 0.132], ["C", "2i", 0.4317, 0.0533, 0.3732], ["C", "2i", 0.4394, 0.21, 0.3089], ["C", "2i", 0.4516, 0.5071, 0.1817], ["C", "2i", 0.4638, 0.4533, 0.705], ["C", "2i", 0.4687, 0.6008, 0.6423], ["H", "2i", 0.1193, 0.2937, 0.4943], ["H", "2i", 0.2822, 0.0256, 0.1579], ["H", "2i", 0.296, 0.2884, 0.0439], ["H", "2i", 0.3553, 0.9084, 0.332], ["H", "2i", 0.3939, 0.3077, 0.6656], ["H", "2i", 0.4024, 0.5735, 0.5547], ["H", "2i", 0.4568, 0.6226, 0.1322], ["N", "2i", 0.0376, 0.9895, 0.5532], ["N", "2i", 0.4882, 0.9168, 0.5232], ["F", "2i", 0.0434, 0.7041, 0.2158], ["F", "2i", 0.1372, 0.5676, 0.4039], ["F", "2i", 0.2127, 0.0574, 0.7731], ["F", "2i", 0.1837, 0.5374, 0.9638], ["F", "2i", 0.3047, 0.9167, 0.9561]], "relaxed_in": "r²SCAN+rVV10", "starting_structure": "a measured one from the Crystallography Open Database"}, "ground_state": {"method": "r²SCAN+rVV10", "program": "dft", "energy_above_hull_meV_per_atom": 406, "magnetic_order": "none"}, "notes_on_the_results": {"notes": ["By Löwdin's projections, N1's p orbital along the axis of Vzz holds 1.56 electrons, and the two across it 1.08 each on average; N2's p orbital along the axis of Vzz holds 1.56 electrons, and the two across it 1.08 each on average. These counts move charge from anions to cations, so they compare only between sites with like neighbours, and to about 0.03 electron. In our tests such counts followed large changes of a gradient, but not always those of about 10%.", "The remaining notes are on the crystal's structure and ground state.", "Its volume ends 6% smaller than in the measured structure from which it began. The calculation leaves out thermal and zero-point expansion."]}, "run_times": {"this_property": ["r²SCAN+rVV10 single point with electric field gradients (56 atoms, 75 k-points): 24 s on 16 vCPUs (AMD EPYC).", "r²SCAN+rVV10 single point (56 atoms, 75 k-points): 28 s on 16 vCPUs (AMD EPYC).", "Together these used 14 vCPU-minutes."]}}